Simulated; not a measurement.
{"formula": "YMoB4", "space_group": "Pbam", "property": "large polarons", "method": {"name": "r²SCAN, by Fröhlich's model and Feynman's solution of it, from the band masses, the Born charges and the vibrations at Γ", "program": "dft", "known_error": "In our tests on six simple semiconductors and halides, the electrons' coupling lay within 20% of the value that follows from measurements in five (listed by Devreese, arXiv:cond-mat/0004497) and was half of it in CuCl (whose measured phonon we took from memory), and holes, edges of d or f bands and compounds of Pb, Bi or Po weren't tested."}, "notes": ["Masses are in electron masses, at the polar phonons' energy from each band edge, and α is the Fröhlich coupling. The model leaves out short-range forces, which can trap a carrier whatever its α.", "Here k is in the reciprocal vectors of the cell that is given.", "The remaining notes are on the crystal's structure and ground state.", "In an intermetallic compound, boride, carbide or silicide of a transition metal, the gap in r²SCAN can be too wide as well as too narrow."], "caution": "Some of these results are doubtful; see the notes after them.", "values": {"electron_frohlich_coupling": 0.079, "electron_polaron_binding_meV": 2.5, "electron_polaron_mass_m_e": 0.48, "hole_frohlich_coupling": null, "hole_polaron_binding_meV": null, "hole_polaron_mass_m_e": null, "mean_longitudinal_polar_phonon_meV": 31}, "structure": {"cell": {"a": 6.024, "b": 11.638, "c": 3.623}, "sites": [["Y", "4g", 0.1272, 0.1496, 0], ["Mo", "4g", 0.1285, 0.417, 0], ["B", "4h", 0.0241, 0.6933, 0.5], ["B", "4h", 0.1138, 0.5473, 0.5], ["B", "4h", 0.1339, 0.9682, 0.5], ["B", "4h", 0.2141, 0.8142, 0.5]], "relaxed_in": "r²SCAN", "starting_structure": "a measured one from the Crystallography Open Database"}, "ground_state": {"method": "r²SCAN", "program": "dft", "energy_above_hull_meV_per_atom": 0, "magnetic_order": "none"}, "notes_on_the_results": {"notes": ["ε∞ is 30.06 and ε₀ is 35.9, and 1/ε∞ − 1/ε₀, as a mean over directions, is 0.00539. The longitudinal polar modes that screen most lie between 26 and 48 meV.", "Electrons, at a point near k = (0.39, 0, 0.1): the conductivity mass is 0.47, and α uses ⟨√m⟩² = 0.49. Summed over the polar modes, α is 0.08, and with a mean phonon of 31 meV the length √(ħ/2mω) is 15.7 Å. The polaron is bound by 2.5 meV, and its mass is 0.48. Another valley at a point near k = (0, 0, 0.25), 0.06 eV further from the gap, is left out.", "Holes, at a point near k = (0.27, 0, 0): the conductivity mass is 0.39, and α uses ⟨√m⟩² = 0.43. Summed over the polar modes, α is 0.07, and with a mean phonon of 31 meV the length √(ħ/2mω) is 16.8 Å. The polaron is bound by 2.3 meV, and its mass is 0.40. With the band's anisotropy, the coupling is taken to add to the polaron's mass as α = 0.08 would in a round band. By direction and band, the masses run from about 0.26 to 1.1 or more, so one mass stands for them only roughly. None of these numbers for the holes counts as a value, since in r²SCAN another valley at a point near k = (0.45, 0.31, 0), or a flat stretch of the band, lies within 0.05 eV of their edge, and the model leaves that out.", "With so narrow a calculated gap, ε∞ and a light band's mass can be far off, and the polarons' values with them."]}, "run_times": {"this_property": ["r²SCAN DFPT Γ-point phonons, permittivity and Born charges with their ground state (24 atoms, 162 k-points, 750-point k-mesh for the density and further k-points of its own for the field's response): 3.0 min on 16 vCPUs (AMD EPYC).", "r²SCAN single point with band energies, 7 runs (24 atoms, 135 k-points): from 6 s (bands at 17 k-points) to 15 s (bands at 197 k-points) on 16 vCPUs (AMD EPYC), summing to 70 s.", "r²SCAN single point with band energies, 3 runs (24 atoms, 135 k-points): from 23 s to 26 s (both of those: bands at 1 k-point) on 4 vCPUs (AMD EPYC), summing to 73 s.", "Together these used 72 vCPU-minutes."]}}